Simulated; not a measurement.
{"formula": "Ce2GdPt3Pb3", "space_group": "Amm2", "property": "magnetic ground state among collinear orders", "method": {"name": "r²SCAN", "program": "dft", "known_error": "On compounds of Ce, Yb and the actinides in our tests, it told rightly whether a magnet has a net moment or is an antiferromagnet in 29 of 41, and gave moments to 30 of 43 that have no magnetic order."}, "notes": ["The moments are spins alone, and a site's is that within a sphere whose radius is about 0.4 of its atom's shortest bond.", "The polarisation is averaged over about 0.1 eV.", "r²SCAN leaves the 4f electron of trivalent Ce at the Fermi level, which can make an insulator a metal. A partly filled 4f shell has several states in r²SCAN, and a calculation can end in one that is up to 0.1 eV per atom above the lowest.", "r²SCAN can give a metal moments that are too large, or that the real one lacks, and can choose the wrong order.", "The moment on Ce is the spin alone, without the orbital moment, which opposes the spin and is usually larger."], "caution": "Some of these results are doubtful; see the notes after them.", "values": {"magnetic_order": "ferromagnetic", "kind_of_order_is_decided_in_this_method": false, "net_moment_μB_per_formula_unit": 9.35, "magnetisation_T": 0.51, "site_moments_μB": {"Ce": 1.0, "Gd": 7.09}, "spin_polarisation_at_fermi_level_percent": 29, "with_spin_orbit": {"sizes_of_spin_moments_μB": {"Ce": 0.9, "Gd": 7.05}, "net_spin_moment_μB_per_formula_unit": 9.1}, "without_it_on_the_same_k_points": {"sizes_of_spin_moments_μB": {"Ce": 0.93, "Gd": 7.08}, "net_spin_moment_μB_per_formula_unit": 9.17}}, "structure": {"cell": {"a": 4.141, "b": 13.409, "c": 7.753}, "sites": [["Ce", "4d", 0, 0.2048, 0], ["Gd", "2a", 0, 0, 0.3884], ["Pt", "2a", 0, 0, 0.7909], ["Pt", "4e", 0.5, 0.1647, 0.2951], ["Pb", "2b", 0.5, 0, 0.0529], ["Pb", "4e", 0.5, 0.128, 0.665]], "relaxed_in": "r²SCAN", "starting_structure": "a calculated one from the Open Quantum Materials Database"}, "ground_state": {"method": "r²SCAN", "program": "dft", "energy_above_hull_meV_per_atom": 4}, "notes_on_the_results": {"notes": ["The values with spin–orbit coupling rest on a further run, with no atom moved and the spins started along c. All the others leave it out. A first run with the coupling lost most or all of the spin moments, or their order, so the values with it are from a repeat, which started from larger moments and ended lower in energy. A small change in Ce's spin doesn't show that the coupling matters little. ", "By their coarse meshes of k-points, the list's energies can be several meV off.", "The magnetic order is undecided, since the lowest states are too close to rank with confidence. One of them has opposed spins and no net moment, and the values are for another.", "This is the lowest state found from ten collinear starts. The list's distances and energies, per Ce or Gd atom, are from rougher runs with fewer k-points, on the structure relaxed from parallel spins. With the two compared states relaxed and with the full k-points, the best other state lies 2.0 meV per Ce or Gd atom higher. The list leaves out further states, from −55 up."]}}